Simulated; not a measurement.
{"formula": "MgNiIn", "space_group": "Fddd", "property": "Bader charges", "method": {"name": "r²SCAN, with Bader's analysis of the density", "program": "our DFT code", "known_error": "In our tests on over 100 crystals, our DFT code's and VASP's mean charges of an element differed by 0.01 e in the median, and by about 0.3 e at most, in perchlorates, where our DFT code's match a calculation with all the electrons."}, "notes": ["A Bader charge is not an oxidation state: in a salt it's usually smaller, and in an alloy it also counts how the atoms share the space.", "Our own script averages the atoms' charges, and gives any maximum of the density on a bond between two like atoms of a non-metal or metalloid to those atoms.", "Electrons between the atoms, as in an electride, count as an atom's unless the density has a maximum there."], "values": {"mean_charges_e": {"Mg": 1.49, "Ni": -1.34, "In": -0.15}, "mean_basin_volumes_Å3": {"Mg": 7.0, "Ni": 21.3, "In": 23.2}}, "structure": {"origin_choice": 2, "cell": {"a": 5.083, "b": 9.035, "c": 17.924}, "sites": [["Mg", "16f", 0.125, 0.2849, 0.125], ["Ni", "16g", 0.125, 0.125, 0.2531], ["In", "16g", 0.125, 0.125, 0.54]], "relaxed_in": "r²SCAN", "starting_structure": "a calculated one from the Alexandria database"}, "ground_state": {"method": "r²SCAN", "program": "our DFT code", "energy_above_hull_meV_per_atom": 0, "magnetic_order": "none"}, "run_times": {"this_property": ["Our DFT code, r²SCAN single point with Bader charges (12 atoms, 480 k-points): 15 s on 16 vCPUs (AMD EPYC)."]}}